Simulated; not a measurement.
{"material": "amorphous SiO₂/largely crystalline HfO₂ with an oxide layer of 50% Ga and 50% Tc", "family": "dipole layers between amorphous silica and largely crystalline hafnia", "design": {"dopant": "Ga", "codopant": "Tc", "share": 50}, "added_cations_1e14_per_cm2": {"Ga": 3.63, "Tc": 3.63}, "method": "Learned potentials made this structure. NEP89 quenched the two films, and PET-MAD relaxed them, and then, with every mass set to 25 u, melted the middle of the stack at 5000 K, held it at 3200 K for 4.5 ps, cooled it to 1400 K in 9 ps and then to 100 K, and relaxed it. r²SCAN at 500 eV (PAW, Γ point, dipole correction) then relaxed it for up to 12 steps, towards 0.12 eV/Å. Atoms tagged 0 stayed where the potentials put them, and those tagged 2 moved as one body. The undoped stacks' and crystalline oxides' values were calculated beforehand in the DFT code, with the same PAW files. A threshold shift is the vacuum step of a blank, which is the same stack with a layer of HfO₂, less this stack's. In trials with Tc alone, no chain of bonds joined the silica to the hafnia in 8 of 11 cells. The shift of such a cell is that of two separate faces with the oxide between them, and not of a bonded gate stack.", "check_against_measurements": "This method missed its check: for six elements, differences between mean shifts were 0.32 V off, where 0.25 was allowed and predicting no change gives 0.44. That supports a large change's direction, and not its size. The other quantities are unchecked. No measured shift was compared for Ga. No measured shift was compared for Tc.", "limits": "There is no silicon channel, gate metal or fixed charge, and the layer was put at the interface by hand. The potentials have no explicit long-range electrostatics. PET-MAD's energies favour large dipoles more than r²SCAN's do, so it probably exaggerates differences between layers. The slab's free faces can set its gap. The melt's height is fixed by an assumed volume for each oxide, which the added thickness mostly repeats.", "note": "This is one small glass. Its step scatters from glass to glass by 0.6 to 1.2 V, depending on the layer, so only the mean of many is a prediction. A state's shares are as the DFT code divides it among the atoms, and another division would give other shares.", "zero_of_the_shifts": "The blank only adds HfO₂ to HfO₂, which should shift nothing, yet its vacuum step lies 0.26 ± 0.05 V from that of the stack with no layer, for an unknown cause. So the zero of these shifts is unsure by about that much, and those from the blank were mostly more negative than the measured ones. This layer's mean shift is negative from the blank and positive from the stack with no layer, so the calculation doesn't show which way it moves a threshold.", "threshold_shift_of_all_cells_V": {"mean": -0.066, "standard_error": 0.079, "cells": 108, "mean_from_the_stack_with_no_layer": 0.228}, "left_out_of_the_mean_because": "the gap was under 0.2 eV", "r2SCAN": {"vacuum_step_hafnia_less_silica_eV": -0.605, "slab_gap_eV": 0.016, "highest_filled_state_shares": {"O": 0.9, "Si": 0.0, "Hf": 0.03, "Tc": 0.05, "Ga": 0.02}, "lowest_empty_state_shares": {"O": 0.51, "Si": 0.02, "Hf": 0.0, "Tc": 0.47, "Ga": 0.0}, "threshold_shift_V": -1.291, "largest_force_left_eV_per_angstrom": 0.1, "dopants": {"Ga": {"effective_coordination_number": 4.41, "oxygen_bond_angstrom": 1.888, "share_of_its_oxygens_on_Si": 0.33, "share_of_its_oxygens_on_Hf": 0.67}, "Tc": {"effective_coordination_number": 3.87, "oxygen_bond_angstrom": 1.726, "share_of_its_oxygens_on_Si": 0.19, "share_of_its_oxygens_on_Hf": 0.38}}, "Si_O_Si_bridges": 42, "oxygens_on_one_Si": 12, "O_O_bonds": 0}, "structure_from_the_learned_potentials": {"cell_angstrom": [10.5, 10.5, 31.0], "elements": "O O O O Si Si O Si Si Si Si O O Si O O O O Si O O O Si O O O Si Si O Si Si Si Si O O O O Si O O O Si O Si O O O O Si O O O O O O Si Si O Si O O O O O Si O O O O Si O O Hf O O O O O O O O O O O O O O Hf O Hf O Hf O O Hf O O O O O Hf Hf O Hf O O O O O Hf O Hf Hf Hf O Hf O Hf O Hf O O O O O O Hf Hf Hf O Hf O O O Hf Hf Hf O O O O Hf Hf O O O O O O O O O O O Tc Ga Tc O O O Ga O Tc O O O Tc O Ga O Ga O", "tags": "1110011010111111010010010010010001010111011110111000001101001110101001011121111211222112221122121211212122222221122212121212111222121121211211121111111111111111111111111111", "positions_angstrom": [[1.775, 3.298, 10.816], [0.496, 5.596, 21.702], [0.785, 4.184, 16.51], [1.158, 9.436, 7.517], [10.282, 9.322, 8.323], [5.263, 5.238, 11.161], [0.831, 5.695, 11.291], [3.871, 9.848, 6.831], [2.773, 0.721, 12.379], [7.702, 5.45, 6.782], [3.731, 8.379, 12.738], [8.007, 7.445, 13.592], [1.308, 4.237, 13.442], [1.343, 7.556, 14.444], [5.266, 8.216, 13.306], [9.199, 4.702, 12.651], [6.388, 6.367, 6.583], [7.944, 8.634, 10.994], [8.786, 3.986, 9.175], [4.925, 8.612, 6.661], [10.289, 4.496, 9.309], [4.45, 1.598, 9.152], [5.206, 7.167, 7.344], [3.484, 9.93, 13.061], [5.641, 7.363, 8.909], [8.546, 9.056, 5.743], [1.881, 5.857, 20.831], [4.771, 2.083, 7.639], [7.656, 3.997, 6.048], [1.186, 4.597, 10.106], [1.164, 9.407, 5.905], [3.706, 4.853, 8.239], [9.131, 0.048, 6.146], [4.841, 4.922, 9.567], [3.899, 6.18, 7.304], [8.232, 3.394, 10.532], [9.299, 10.493, 7.776], [7.967, 3.807, 12.07], [0.846, 9.129, 14.574], [3.979, 5.011, 12.063], [9.624, 7.906, 7.862], [9.309, 9.551, 11.095], [2.691, 7.473, 13.534], [8.236, 0.867, 12.856], [10.129, 9.08, 12.391], [0.422, 7.996, 5.497], [3.726, 7.975, 11.128], [5.977, 6.93, 11.246], [5.14, 8.048, 10.282], [3.931, 3.467, 7.407], [6.352, 2.299, 7.507], [4.395, 0.877, 6.596], [0.125, 0.099, 5.439], [2.744, 9.601, 5.646], [8.821, 0.582, 11.35], [4.034, 0.134, 9.702], [9.46, 7.758, 6.227], [1.215, 0.66, 12.818], [7.792, 2.586, 6.853], [8.871, 6.288, 6.006], [6.544, 4.574, 11.919], [7.782, 2.413, 12.908], [0.221, 6.62, 13.723], [8.246, 1.367, 5.864], [0.184, 10.134, 13.508], [8.867, 2.793, 8.065], [2.486, 2.604, 18.076], [2.251, 5.004, 8.938], [7.91, 5.144, 8.388], [0.27, 5.283, 12.789], [3.472, 9.816, 8.419], [10.36, 9.419, 9.897], [1.828, 2.388, 20.136], [3.089, 9.48, 21.936], [1.416, 9.466, 25.558], [1.282, 7.23, 20.187], [7.031, 6.543, 18.003], [8.0, 4.342, 16.58], [2.691, 4.56, 20.19], [6.658, 5.968, 25.561], [8.418, 9.493, 21.826], [5.851, 4.293, 19.914], [1.73, 7.715, 23.741], [9.473, 9.471, 25.508], [9.47, 5.975, 25.515], [8.652, 1.174, 19.792], [3.068, 2.521, 21.815], [5.511, 0.718, 25.129], [4.26, 4.225, 23.548], [8.102, 5.971, 24.039], [0.359, 3.845, 19.585], [9.995, 7.556, 21.452], [4.26, 0.718, 23.543], [6.986, 4.22, 23.745], [6.987, 2.451, 20.157], [6.985, 0.719, 23.745], [8.86, 7.115, 19.939], [4.216, 5.978, 25.506], [3.07, 6.182, 21.912], [5.653, 9.539, 21.88], [5.514, 4.219, 25.132], [4.511, 0.679, 21.434], [6.984, 7.72, 23.747], [7.074, 5.948, 20.358], [1.733, 0.718, 23.741], [9.512, 0.719, 23.555], [9.472, 2.469, 25.51], [6.659, 9.47, 25.561], [1.731, 4.222, 23.735], [2.848, 9.467, 24.025], [4.217, 9.47, 25.498], [2.045, 9.387, 19.982], [4.613, 7.875, 21.425], [0.268, 0.717, 25.136], [9.512, 4.222, 23.556], [5.51, 7.719, 25.133], [0.922, 9.224, 18.262], [0.268, 4.218, 25.136], [0.392, 2.39, 21.673], [0.266, 7.716, 25.139], [6.329, 7.8, 20.212], [1.414, 5.964, 25.559], [9.805, 2.137, 17.561], [1.415, 2.471, 25.552], [5.216, 4.598, 17.048], [3.126, 0.703, 19.948], [9.778, 0.647, 21.373], [2.851, 5.969, 24.028], [8.1, 9.47, 24.037], [4.218, 2.47, 25.497], [9.667, 4.025, 21.355], [6.659, 2.469, 25.556], [6.621, 2.453, 18.074], [6.084, 0.62, 20.04], [8.102, 2.469, 24.035], [4.454, 4.257, 21.412], [2.85, 2.471, 24.023], [8.276, 2.529, 21.878], [3.642, 8.243, 19.754], [9.513, 7.716, 23.555], [8.377, 5.797, 21.934], [9.643, 0.166, 18.109], [9.737, 4.089, 17.943], [4.26, 7.718, 23.545], [6.287, 2.216, 15.293], [9.395, 0.537, 13.962], [1.452, 1.487, 15.702], [5.114, 0.363, 16.923], [0.602, 0.753, 19.689], [1.659, 7.139, 15.957], [5.557, 5.964, 21.738], [3.315, 3.447, 15.538], [5.314, 9.682, 10.21], [7.107, 10.147, 13.046], [6.998, 8.281, 12.635], [2.704, 3.689, 12.374], [6.467, 1.345, 16.722], [8.375, 4.219, 19.68], [8.204, 9.409, 18.95], [9.9, 6.26, 17.703], [0.49, 7.753, 17.159], [7.919, 0.407, 16.664], [1.999, 2.909, 16.417], [6.392, 6.207, 15.226], [5.543, 2.506, 21.625], [3.463, 2.092, 12.789], [6.625, 5.404, 16.671], [9.424, 8.757, 16.86], [8.599, 7.72, 18.17], [2.892, 0.358, 10.786], [7.062, 9.528, 20.462], [0.408, 9.359, 21.347]]}, "structure_after_r2SCAN": {"cell_angstrom": [10.5, 10.5, 31.0], "elements": "O O O O Si Si O Si Si Si Si O O Si O O O O Si O O O Si O O O Si Si O Si Si Si Si O O O O Si O O O Si O Si O O O O Si O O O O O O Si Si O Si O O O O O Si O O O O Si O O Hf O O O O O O O O O O O O O O Hf O Hf O Hf O O Hf O O O O O Hf Hf O Hf O O O O O Hf O Hf Hf Hf O Hf O Hf O Hf O O O O O O Hf Hf Hf O Hf O O O Hf Hf Hf O O O O Hf Hf O O O O O O O O O O O Tc Ga Tc O O O Ga O Tc O O O Tc O Ga O Ga O", "tags": "1110011010111111010010010010010001010111011110111000001101001110101001011121111211222112221122121211212122222221122212121212111222121121211211121111111111111111111111111111", "positions_angstrom": [[1.767, 3.268, 10.794], [0.097, 5.084, 21.865], [0.449, 3.726, 16.651], [1.158, 9.436, 7.517], [10.282, 9.322, 8.323], [5.219, 5.183, 11.16], [0.801, 5.655, 11.293], [3.871, 9.848, 6.831], [2.723, 0.656, 12.386], [7.702, 5.45, 6.782], [3.604, 8.278, 12.751], [7.827, 7.454, 13.707], [1.259, 4.179, 13.425], [1.208, 7.444, 14.497], [5.172, 8.11, 13.326], [9.157, 4.619, 12.631], [6.388, 6.367, 6.583], [7.919, 8.51, 11.106], [8.786, 3.986, 9.175], [4.925, 8.612, 6.661], [10.286, 4.486, 9.306], [4.45, 1.598, 9.152], [5.206, 7.167, 7.344], [3.424, 9.84, 13.041], [5.641, 7.363, 8.909], [8.546, 9.056, 5.743], [1.473, 5.338, 20.975], [4.771, 2.083, 7.639], [7.656, 3.997, 6.048], [1.184, 4.578, 10.1], [1.164, 9.407, 5.905], [3.706, 4.853, 8.239], [9.131, 0.048, 6.146], [4.833, 4.912, 9.56], [3.899, 6.18, 7.304], [8.214, 3.351, 10.509], [9.299, 10.493, 7.776], [7.927, 3.745, 12.044], [0.741, 9.021, 14.633], [3.943, 4.955, 12.064], [9.624, 7.906, 7.862], [9.287, 9.462, 11.129], [2.59, 7.4, 13.604], [8.179, 0.81, 12.868], [10.101, 9.025, 12.425], [0.422, 7.996, 5.497], [3.639, 7.881, 11.137], [5.908, 6.898, 11.252], [5.048, 7.994, 10.275], [3.931, 3.467, 7.407], [6.352, 2.299, 7.507], [4.395, 0.877, 6.596], [0.125, 0.099, 5.439], [2.744, 9.601, 5.646], [8.719, 0.468, 11.362], [4.01, 0.136, 9.708], [9.46, 7.758, 6.227], [1.172, 0.574, 12.852], [7.792, 2.586, 6.853], [8.871, 6.288, 6.006], [6.514, 4.529, 11.89], [7.704, 2.344, 12.88], [0.107, 6.558, 13.687], [8.246, 1.367, 5.864], [0.144, 10.065, 13.572], [8.867, 2.793, 8.065], [2.079, 2.055, 18.231], [2.251, 5.004, 8.938], [7.91, 5.144, 8.388], [0.218, 5.215, 12.775], [3.472, 9.816, 8.419], [10.306, 9.358, 9.911], [1.424, 1.875, 20.305], [2.69, 8.94, 22.063], [0.998, 8.938, 25.696], [0.874, 6.717, 20.34], [6.716, 6.055, 18.097], [7.688, 3.819, 16.712], [2.297, 4.039, 20.344], [6.241, 5.44, 25.699], [8.002, 8.964, 21.938], [5.456, 3.769, 20.034], [1.313, 7.188, 23.879], [9.056, 8.943, 25.646], [9.052, 5.447, 25.654], [8.266, 0.665, 19.907], [2.674, 1.996, 21.955], [5.093, 0.19, 25.268], [3.843, 3.697, 23.686], [7.685, 5.443, 24.177], [-0.021, 3.374, 19.761], [9.583, 7.037, 21.608], [3.843, 0.19, 23.681], [6.568, 3.692, 23.883], [6.586, 1.933, 20.271], [6.568, 0.191, 23.883], [8.477, 6.587, 20.066], [3.799, 5.45, 25.644], [2.666, 5.669, 22.047], [5.238, 9.016, 22.009], [5.097, 3.692, 25.271], [4.115, 0.171, 21.58], [6.567, 7.192, 23.886], [6.675, 5.432, 20.471], [1.316, 0.19, 23.879], [9.095, 0.191, 23.693], [9.055, 1.941, 25.648], [6.242, 8.942, 25.699], [1.313, 3.694, 23.874], [2.431, 8.939, 24.163], [3.8, 8.942, 25.636], [1.629, 8.882, 20.142], [4.2, 7.338, 21.564], [-0.15, 0.19, 25.274], [9.094, 3.694, 23.694], [5.092, 7.191, 25.272], [0.541, 8.727, 18.394], [-0.149, 3.69, 25.275], [-0.017, 1.876, 21.816], [-0.152, 7.188, 25.277], [5.909, 7.29, 20.316], [0.997, 5.436, 25.697], [9.516, 1.682, 17.748], [0.998, 1.943, 25.69], [4.914, 4.194, 17.027], [2.723, 0.185, 20.105], [9.36, 0.134, 21.523], [2.433, 5.441, 24.166], [7.683, 8.942, 24.175], [3.8, 1.942, 25.635], [9.255, 3.52, 21.516], [6.242, 1.941, 25.695], [6.193, 1.884, 18.153], [5.699, 0.088, 20.187], [7.685, 1.941, 24.174], [4.063, 3.741, 21.55], [2.432, 1.943, 24.161], [7.867, 2.005, 21.994], [3.215, 7.691, 19.884], [9.095, 7.188, 23.693], [7.965, 5.274, 22.057], [9.3, -0.305, 18.258], [9.392, 3.621, 18.115], [3.842, 7.19, 23.683], [5.936, 1.635, 15.344], [9.325, 0.466, 13.963], [1.02, 1.031, 15.798], [4.951, -0.356, 16.947], [0.21, 0.225, 19.858], [1.417, 6.915, 15.986], [5.166, 5.447, 21.858], [2.954, 2.919, 15.733], [5.246, 9.63, 10.27], [7.032, 10.064, 13.092], [6.878, 8.259, 12.66], [2.664, 3.628, 12.38], [6.172, 0.788, 16.781], [7.986, 3.706, 19.794], [7.859, 8.906, 19.064], [9.612, 5.801, 17.803], [0.17, 7.284, 17.224], [7.722, 0.012, 16.736], [1.612, 2.406, 16.58], [6.27, 5.769, 15.268], [5.147, 1.987, 21.741], [3.41, 2.023, 12.797], [6.364, 4.95, 16.727], [9.084, 8.279, 16.954], [8.298, 7.224, 18.305], [2.854, 0.335, 10.783], [6.672, 8.998, 20.556], [-0.007, 8.841, 21.501]]}, "run_times": ["melt and quench of 2 cells with the learned potential PET-MAD, 64 runs (172 atoms): 3,094 to 6,171 s each on 4 vCPUs (AMD EPYC, Intel Xeon).", "r²SCAN relaxation, 128 runs (172 atoms): 133 to 1,219 s each on 16 vCPUs (AMD EPYC, Intel Xeon).", "HSE06 single point, 4 runs (172 atoms): 680 to 1,584 s each on 16 vCPUs (AMD EPYC, Intel Xeon)."]}